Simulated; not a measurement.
{"formula": "Pb4Ti3TeO13", "space_group": "R3m", "property": "relaxed structure and formation energy", "method": {"name": "r²SCAN", "program": "dft", "known_error": "On oxides and halides in our tests, it missed measured formation enthalpies by 0.07 eV per atom and volumes by 1% on average. Its competing phases and elements may have used any of our builds. Put on one zero, their energies agreed within 0.13 meV per atom in nine of ten, but about one magnetic run in fifty ended in another state."}, "notes": ["A learned potential took the relaxation's first steps, and DFT finished it. No distortion of lower symmetry was looked for, except any that an order of spins or orbitals brings, so the crystal may be unstable against one.", "The values with spin–orbit coupling rest on a further run, with no atom moved. All the others leave it out. In our tests on four compounds of Pb, formation energies lay 0.12 eV per atom below measured enthalpies on average without the coupling, and 0.03 below with it.", "The hull is built from a list of measured and predicted phases of these elements, in the same method. Most of those were relaxed by a learned potential and then loosely by DFT, which in a few left the potential's cell as it was.", "In our tests the cohesive energies of 22 transition metals missed by 0.4 eV per atom on average, and a compound carries its elements' errors in proportion.", "Without spin–orbit coupling, which lowers free atoms of Tl, Pb, Bi and Po, the cohesive energy is too high.", "A label such as Pb1 counts that element's sites, in the structure's order.", "Our list of phases has no other structure of this formula, so none was compared.", "The relaxed crystal is itself among the listed phases, one from the Materials Project.", "The gap in r²SCAN is typically 20 to 30% too narrow, by our tests.", "With spin–orbit coupling a gap in r²SCAN is usually too narrow, so it needn't be nearer the real one than the gap without."], "structure": {"cell": {"a": 7.309, "c": 18.027}, "sites": [["Pb", "3a", 0, 0, 0], ["Pb", "9b", 0.1625, 0.8375, 0.8339], ["Ti", "9b", 0.1649, 0.8351, 0.3371], ["Te", "3a", 0, 0, 0.5045], ["O", "3a", 0, 0, 0.128], ["O", "9b", 0.1253, 0.8747, 0.4449], ["O", "9b", 0.1292, 0.8708, 0.6962], ["O", "9b", 0.2062, 0.7938, 0.2293], ["O", "9b", 0.2084, 0.7916, 0.9821]], "relaxed_in": "r²SCAN", "before_relaxation": {"source": "a calculated one from the Materials Project", "space_group": "R3m", "cell": {"a": 7.378, "c": 18.241}, "sites": [["Pb", "3a", 0, 0, 0], ["Pb", "9b", 0.1635, 0.8365, 0.8358], ["Ti", "9b", 0.1659, 0.8341, 0.3354], ["Te", "3a", 0, 0, 0.5017], ["O", "3a", 0, 0, 0.1277], ["O", "9b", 0.1265, 0.8735, 0.4425], ["O", "9b", 0.1279, 0.8721, 0.6921], ["O", "9b", 0.2053, 0.7947, 0.2264], ["O", "9b", 0.2077, 0.7923, 0.979]]}}, "values": {"formation_energy_eV_per_atom": -2.176, "energy_above_hull_meV_per_atom": 0, "cohesive_energy_eV_per_atom": 5.25, "band_gap_eV": 1.83, "gap_is_direct": false, "least_direct_gap_eV": 2.42, "density_g_per_cm3": 7.81, "volume_Å3_per_atom": 13.24, "magnetic_order": "none", "formation_energy_with_spin_orbit_eV_per_atom": -2.114, "band_gap_with_spin_orbit_eV": 1.7, "least_direct_gap_with_spin_orbit_eV": 2.29, "dimensions_of_bonding": 3, "is_polar": true, "nearest_neighbours_Å": {"Te–O": 1.92, "Ti–O": 1.93, "Pb–O": 2.28}, "neighbours": {"Pb1": "7 O (1 at 2.31, 3 at 2.64 and 3 at 2.66 Å)", "Pb2": "7 O at 2.28 to 2.74 Å", "Ti": "6 O (2 at 1.93, 2 at 1.99 and 2 at 2.01 Å) [TiO₆ octahedron, angles 86 to 93°]", "Te": "6 O at 1.92 Å [TeO₆ octahedron]", "O1": "4 Pb (3 at 2.28 and 1 at 2.31 Å)", "O2 and O4": "1 Te at 1.92 Å, 1 Ti at 2.01 Å (Te–O–Ti 138 to 139°) and 2 Pb at 2.60 to 2.66 Å", "O3 and O5": "2 Ti at 1.93 to 1.99 Å (137 to 140° apart) and 2 Pb at 2.52 to 2.74 Å"}, "shortest_distances_of_other_pairs_Å": {"Pb–Pb": 3.56, "Ti–Ti": 3.62, "Pb–Ti": 3.62}, "lowest_mixture_of_other_formulas": [{"formula": "Pb2TeO5", "space_group": "C2/c", "share_of_atoms": 0.381, "formation_energy_eV_per_atom": -1.255, "structure_is_from": "the Materials Project"}, {"formula": "PbTiO3", "space_group": "P4mm", "share_of_atoms": 0.357, "formation_energy_eV_per_atom": -2.544, "structure_is_from": "the Materials Project"}, {"formula": "PbTi3O7", "space_group": "P2_1/m", "share_of_atoms": 0.262, "formation_energy_eV_per_atom": -2.979, "structure_is_from": "the Materials Project"}], "energy_above_that_mixture_meV_per_atom": -9}, "notes_on_the_results": {"notes": ["Through its 7 O, Pb1 shares edges with 3 Pb and 6 Ti, and corners with 3 Pb. Through its 7 O, Pb2 shares edges with 3 Pb, 4 Ti and 2 Te, and corners with 3 Pb. Through its 6 O, Ti shares edges with 6 Pb, and corners with 4 Ti (Ti–O–Ti 137 to 140°) and 2 Te. Through its 6 O, Te shares edges with 6 Pb, and corners with 6 Ti.", "The formation energy is relative to fcc Pb, ω-Ti (lower in r²SCAN than its usual form), trigonal Te and O₂ molecules.", "No moments survive from a start with parallel spins.", "The band gap is indirect, from the zone-boundary point k = (0, 0, 1.5) to Γ. The least direct gap lies at Γ. Here k is in the reciprocal axes of the conventional cell."]}, "run_times": {"relaxation_and_ground_state": ["The learned potential PET-MAD, first guess at the structure, which DFT may not use (21 atoms): 15 s on 4 vCPUs (Intel Xeon).", "r²SCAN single point, 3 runs (21 atoms): from 16 s (5×5×5 k-mesh) to 44 s (50 k-points, spin-polarised) on 4 vCPUs, summing to 77 s.", "r²SCAN relaxation (21 atoms, 50 k-points, 8 steps): 36 s on 4 vCPUs (Intel Xeon 6975P-C).", "r²SCAN single point with band energies, 2 runs (21 atoms, 50 k-points): 20 s (bands at 11 k-points) and 42 s (bands at 33 k-points) on 4 vCPUs (Intel Xeon).", "r²SCAN+SOC single point with band energies (21 atoms, 3×3×3 k-mesh, bands at 8 k-points): 41 s on 4 vCPUs (Intel Xeon 6975P-C).", "r²SCAN+SOC single point with band energies (21 atoms, 3×3×3 k-mesh, with a search for the band edges over many further k-points): 13 s on 16 vCPUs (AMD EPYC).", "Together these used 19 vCPU-minutes."]}}